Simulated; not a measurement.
{"formula": "Sr2Zn3", "space_group": "Cmcm", "property": "relaxed structure and formation energy", "method": {"name": "r²SCAN", "program": "dft", "known_error": "On alloys and other crystals with few anions or none in our tests, it missed measured formation enthalpies by 0.05 eV per atom and volumes by 1.5% on average. Its competing phases and elements may have used any of our builds. Put on one zero, their energies agreed within 0.13 meV per atom in nine of ten, but about one magnetic run in fifty ended in another state."}, "notes": ["A learned potential took the relaxation's first steps, and DFT finished it. No distortion of lower symmetry was looked for, except any that an order of spins or orbitals brings, so the crystal may be unstable against one.", "The hull is built from a list of measured and predicted phases of these elements, in the same method. Most of those were relaxed by a learned potential and then loosely by DFT, which in a few left the potential's cell as it was.", "The states at the Fermi level are averaged over about 0.1 eV.", "A label such as Sr1 counts that element's sites, in the structure's order.", "The formation energy is relative to fcc Sr (ferromagnetic in r²SCAN, unlike the real metal; the moments lower that metal by about 8 meV per Sr atom) and hcp Zn.", "Our list of phases has no other structure of this formula, so none was compared."], "values": {"formation_energy_eV_per_atom": -0.225, "energy_above_hull_meV_per_atom": 2, "cohesive_energy_eV_per_atom": 1.83, "band_gap_eV": 0.0, "states_at_fermi_level_per_eV_per_atom": 0.81, "unenhanced_sommerfeld_coefficient_mJ_per_K2_per_mol_of_atoms": 1.91, "density_g_per_cm3": 4.45, "volume_Å3_per_atom": 27.69, "magnetic_order": "none", "dimensions_of_bonding": 3, "is_polar": false, "nearest_neighbours_Å": {"Zn–Zn": 2.58, "Sr–Zn": 3.27}, "neighbours": {"Sr1": "12 Zn at 3.37 to 3.45 Å", "Sr2": "7 Zn (2 at 3.27, 4 at 3.33 and 1 at 3.79 Å) and 4 Sr at 4.15 Å", "Zn1": "3 Zn (1 at 2.58 and 2 at 2.61 Å) and 6 Sr (2 at 3.27 and 4 at 3.41 Å)", "Zn2": "3 Zn (1 at 2.58 and 2 at 2.59 Å) and 6 Sr (2 at 3.37 and 4 at 3.39 Å)", "Zn3": "2 Zn at 2.61 Å (119° apart) and 7 Sr (4 at 3.33, 2 at 3.45 and 1 at 3.79 Å)"}, "lowest_mixture_of_other_formulas": [{"formula": "SrZn2", "space_group": "Imma", "share_of_atoms": 0.6, "formation_energy_eV_per_atom": -0.246, "structure_is_from": "the Materials Project"}, {"formula": "SrZn", "space_group": "Pnma", "share_of_atoms": 0.4, "formation_energy_eV_per_atom": -0.201, "structure_is_from": "the Materials Project"}], "energy_above_that_mixture_meV_per_atom": 2}, "structure": {"cell": {"a": 4.411, "b": 27.96, "c": 4.491}, "sites": [["Sr", "4c", 0, 0.0681, 0.25], ["Sr", "4c", 0, 0.7983, 0.25], ["Zn", "4c", 0, 0.3847, 0.25], ["Zn", "4c", 0, 0.4768, 0.25], ["Zn", "4c", 0, 0.6628, 0.25]], "relaxed_in": "r²SCAN", "before_relaxation": {"source": "a calculated one from the Alexandria database", "space_group": "Cmcm", "cell": {"a": 4.311, "b": 28.412, "c": 4.591}, "sites": [["Sr", "4c", 0, 0.0688, 0.25], ["Sr", "4c", 0, 0.7971, 0.25], ["Zn", "4c", 0, 0.3845, 0.25], ["Zn", "4c", 0, 0.4769, 0.25], ["Zn", "4c", 0, 0.6647, 0.25]]}}, "notes_on_the_results": {"notes": ["The relaxed crystal is itself among the listed phases, one from Alexandria.", "No lower state came from starting with parallel spins."]}, "run_times": {"relaxation_and_ground_state": ["The learned potential PET-MAD, first guess at the structure, which DFT may not use (10 atoms): 13 s on 4 vCPUs (Intel Xeon).", "r²SCAN single point, 5 runs (10 atoms): from 10 s (30 k-points, spin-polarised) to 36 s (120 k-points, spin-polarised, light settings) on 4 vCPUs, summing to 98 s.", "r²SCAN relaxation, 2 runs (10 atoms): 40 s (144 k-points, 6 steps) and 53 s (432 k-points, 5 steps) on 4 vCPUs (Intel Xeon 6975P-C).", "r²SCAN single point with band energies (10 atoms, 243 k-points, bands at 166 k-points): 36 s on 4 vCPUs (Intel Xeon 6975P-C).", "Together these used 16 vCPU-minutes."]}}